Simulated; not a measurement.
{"formula": "La2Sc2Sn2O", "space_group": "I4/mmm", "property": "surface energy and work function", "of": {"face": "(1 0 1)", "terminations": ["ScO, with La at 0.75 Å beneath it as cut", "La, with Sn at 0.88 Å beneath it as cut"]}, "method": {"name": "r²SCAN on a slab", "program": "dft", "known_error": "In our r²SCAN tests on four faces of Fe and Ni, work functions were 0.25 to 1.0 eV too low, and Fe's mean surface energy matched measurement; other magnets' are untested."}, "notes": ["The slab was started in the crystal's magnetic order, and no other was tried at the face.", "The surface stress is rough: in our test on one face of a metal, it went from 0.8 to 1.9 N/m with the mesh and the thickness.", "The cut breaks 10.1 La–Sc (3.71 Å), 10.1 La–Sn (3.28 Å), 5.1 Sc–Sc (3.16 Å), 5.1 Sc–Sn (3.07 Å), 2.5 La–O (2.96 Å) and 2.5 Sc–O (2.24 Å) bonds per nm², for the two new faces together.", "The slab's two sides differ, so its energy and stress are their means, and any pair of numbers is in the order of the terminations.", "The slab is bare and stoichiometric. A learned potential (PET-OMat) chose its cut and starting positions, from which r²SCAN relaxed it, with its middle held. A reconstruction may have been missed, and no other thickness was tried.", "The values leave out spin–orbit coupling.", "The remaining notes are on the crystal's structure and ground state.", "r²SCAN can give a metal moments that are too large, or that the real one lacks, and can choose the wrong order."], "values": {"mean_surface_energy_J_per_m2": 1.19, "work_function_eV": [2.47, 2.67], "mean_tensile_surface_stress_averaged_over_directions_N_per_m": 1.0, "outer_atoms_move_out_from_slab_middle_A": [{"Sc": -0.15, "O": -0.24}, {"La": -0.27}]}, "structure": {"cell": {"a": 4.473, "c": 17.102}, "sites": [["La", "4e", 0, 0, 0.1729], ["Sc", "4c", 0, 0.5, 0], ["Sn", "4e", 0, 0, 0.3767], ["O", "2a", 0, 0, 0]], "relaxed_in": "r²SCAN", "starting_structure": "a calculated one from the Alexandria database", "slab": {"atoms": 21, "thickness_A": 13.0, "surface_cell": {"a": 4.47, "b": 9.12, "gamma": 104.2}}}, "ground_state": {"method": "r²SCAN", "program": "dft", "energy_above_hull_meV_per_atom": 0, "magnetic_order": "ferromagnetic", "kind_of_order_is_decided_in_this_method": false}, "notes_on_the_results": {"notes": ["Another cut of this face gives 1.19 J/m²."]}, "run_times": {"this_property": ["The learned potential PET-OMat, first guess at the structure, which DFT may not use (7 atoms): 10 s on 4 vCPUs (Intel Xeon).", "The learned potential PET-OMat, screening and relaxations of candidate slabs, 3 runs (at most 96 atoms): from 37 s (1 face) to 1.9 min (13 faces) on 16 vCPUs, summing to 3.2 min.", "r²SCAN relaxation in a fixed cell, 5 runs (spin-polarised, cell with vacuum): from 24 s (14 atoms, 81 k-points, 5 steps) to 10 min (42 atoms, 27 k-points, 6 steps) on 16 vCPUs, summing to 27 min.", "r²SCAN single point, 10 runs (spin-polarised): from 17 s (14 atoms, 169 k-points, cell with vacuum) to 5.5 min (21 atoms, 78 k-points, cell with vacuum) on 16 vCPUs, summing to 25 min.", "Together these used 15 vCPU-hours.", "These runs were for 5 cuts of its faces together."]}}